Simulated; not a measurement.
{"formula": "NbZnGa2", "space_group": "P4/mmm", "property": "orbital make-up of the electronic states", "method": {"name": "r²SCAN, with Löwdin's projections of the states", "program": "our DFT code", "known_error": "In our tests on 61 crystals, our DFT code and VASP agreed within 0.05 eV on a centre and 1 point on a share nine times in ten, but another choice of orbitals often changes a share by 10 to 60% of itself, and typically moves a centre by 0.1 eV, or by 0.3 for an early metal's d and 0.7 for a metal's p."}, "notes": ["Our DFT code projects the states on free atoms' orbitals, made orthogonal by Löwdin's method, and our own script averages over energy, so counts and shares are approximate.", "A shell's centre is the mean energy of the middle 80% of its filled states, over all its element's atoms, and its marks are the means around their 10% and 90% points. Its count includes its share of the bonds, so a formally empty shell has one too.", "In our tests against measurement (in arXiv:1505.05245 and arXiv:2007.11150), r²SCAN put the d states of Zn and Cd 1.6 to 3.2 eV too high.", "Energies are from the Fermi level, and states are counted down to −17 eV. A shell may have gaps between its marks, so its centre is a mean and needn't be a level. Weight in a distant band can pull a mark far out, and the centre too.", "Densities of states are of both spins, and are converged to about 5%, except beside narrow peaks and in dips. Those at the Fermi level are averaged over about 0.1 eV, so beside a steep edge they take in its tail.", "The rest of the states lies in shells that aren't named, such as most elements' outer s, or in no orbital, as between the atoms. Most metals' empty p shells aren't projected on, so their neighbours' counts and shares take in part of that weight."], "structure": {"cell": {"a": 3.985, "c": 3.862}, "sites": [["Nb", "1a", 0, 0, 0], ["Zn", "1c", 0.5, 0.5, 0], ["Ga", "2e", 0, 0.5, 0.5]], "relaxed_in": "r²SCAN", "starting_structure": "a calculated one from the Alexandria database"}, "values": {"filled_shells": {"Nb 4d": {"electrons_per_atom": 4.8, "centre_eV": -3.06, "lower_mark_eV": -6.9, "upper_mark_eV": -0.7}, "Zn 3d": {"electrons_per_atom": 9.9, "centre_eV": -8.34, "lower_mark_eV": -8.7, "upper_mark_eV": -7.8}, "Ga 4s": {"electrons_per_atom": 1.1, "centre_eV": -7.77, "lower_mark_eV": -10.8, "upper_mark_eV": -3.9}, "Ga 4p": {"electrons_per_atom": 2.3, "centre_eV": -4.67, "lower_mark_eV": -9.3, "upper_mark_eV": -1.7}}, "states_at_the_fermi_level_per_eV_per_atom": 0.41, "mean_states_per_eV_per_atom_in_ranges_from_the_fermi_level": {"−1.5 to 0 eV": 0.25, "−0.3 to 0 eV": 0.36, "0 to 0.3 eV": 0.57, "0 to 1.5 eV": 0.75}, "shares_at_the_fermi_level_percent": {"Nb 4d": 54, "Ga 4p": 28, "Ga 4s": 8, "Zn 3d": 1, "the rest": 10}, "states_at_the_fermi_level_per_eV_per_atom_of_its_element": {"Nb 4d": 0.89, "Zn 3d": 0.016, "Ga 4s": 0.063, "Ga 4p": 0.23}}, "ground_state": {"method": "r²SCAN", "program": "our DFT code", "energy_above_hull_meV_per_atom": 95, "magnetic_order": "none"}, "notes_on_the_results": {"notes": ["Within 1.5 eV of the Fermi level the density of states, per eV and atom and averaged over about 0.1 eV, is highest (0.92) at +0.85 eV. Within 1.5 eV of the Fermi level it is lowest (0.16) at −0.65 eV."]}, "run_times": {"this_property": ["Our DFT code, r²SCAN single point with density of states (4 atoms, 9×9×9 k-mesh, 17×17×17 k-mesh for the density of states): 27 s on 4 vCPUs (Intel Xeon)."]}}